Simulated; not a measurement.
{"formula": "Lu3IrO7", "space_group": "P2_1/m", "property": "electronic permittivity and Born charges", "method": {"name": "HSE06 perturbation theory, with the ions held, on the structure from r²SCAN, in its magnetic order", "program": "dft", "known_error": "In our tests of HSE06 on 15 magnetic insulators, beside four in which it gave no value or didn't finish, the electronic permittivity was typically 6% from the measured one, and no crystal's mean error was much over 10%, except in two compounds of Eu, whose values were 20 and 51% too high, but no tested crystal had a moment on a 4d or 5d metal."}, "notes": ["The indices and the reflectance, at normal incidence, hold well below the gap and above the vibrations, and the polarisability is by Clausius and Mossotti's relation. A single permittivity is a mean over directions, and the single index and the reflectance follow from the mean electronic permittivity. The principal indices are listed lowest first, and the birefringence is their spread.", "Tensors have x along a and y in the plane of a and b, and a Born tensor is that of the atom at its site's listed position, with a row for each direction of the field. An element's sites are numbered in the structure's order.", "The values leave out spin–orbit coupling.", "The remaining notes are on the crystal's structure and ground state.", "The magnetic orders were compared without spin–orbit coupling, which is strong on Ir, and can change which is lowest.", "r²SCAN can choose the wrong magnetic order, or give one to a crystal that really has none."], "caution": "Some of these results are doubtful; see the notes after them.", "structure": {"cell": {"a": 6.183, "b": 7.213, "c": 6.373, "beta": 109.15}, "sites": [["Lu", "2a", 0, 0, 0], ["Lu", "2e", 0.0655, 0.25, 0.5127], ["Lu", "2e", 0.5134, 0.25, 0.0568], ["Ir", "2d", 0.5, 0, 0.5], ["O", "2e", 0.146, 0.25, 0.872], ["O", "2e", 0.4047, 0.25, 0.3895], ["O", "2e", 0.8931, 0.25, 0.16], ["O", "4f", 0.1861, 0.539, 0.4603], ["O", "4f", 0.4164, 0.5346, 0.1698]], "relaxed_in": "r²SCAN", "starting_structure": "a guess, made by putting other elements into another crystal's structure, and relaxing or resizing it with learned potentials"}, "values": {"electronic_permittivity": 5.2, "refractive_index": 2.28, "principal_refractive_indices": [2.203, 2.283, 2.349], "birefringence": 0.146, "reflectance_below_the_gap": 0.152, "electronic_polarisability_Å3_per_formula_unit": 18.7, "electronic_permittivity_tensor": [[5.47, 0, 0.17], [0, 5.21, 0], [0.17, 0, 4.9]], "born_charges_e": [{"site": "Lu1", "mean": 3.96, "tensor": [[3.79, -0.16, 0.79], [0.15, 4.23, 0.23], [0.64, -0.1, 3.86]]}, {"site": "Lu2", "mean": 4.24, "tensor": [[5.18, 0, -0.65], [0, 3.74, 0], [0.01, 0, 3.81]]}, {"site": "Lu3", "mean": 3.94, "tensor": [[4.1, 0, -0.3], [0, 3.67, 0], [-0.78, 0, 4.07]]}, {"site": "Ir", "mean": 5.53, "tensor": [[6.63, 0.14, 0.48], [0.01, 4.99, -1.65], [0.54, -0.22, 4.95]]}, {"site": "O1", "mean": -2.67, "tensor": [[-2.76, 0, -0.3], [0, -2.38, 0], [0.01, 0, -2.85]]}, {"site": "O2", "mean": -2.21, "tensor": [[-1.58, 0, 0.14], [0, -4.18, 0], [0.07, 0, -0.86]]}, {"site": "O3", "mean": -2.7, "tensor": [[-2.78, 0, 0.02], [0, -2.42, 0], [-0.32, 0, -2.89]]}, {"site": "O4", "mean": -2.66, "tensor": [[-4.47, 0.13, -0.34], [0.58, -2.05, -0.08], [-0.28, -0.07, -1.46]]}, {"site": "O5", "mean": -2.39, "tensor": [[-1.82, -0.08, 0.24], [-0.09, -1.76, 0.32], [0.2, 0.25, -3.59]]}]}, "ground_state": {"method": "r²SCAN", "program": "dft", "energy_above_hull_meV_per_atom": 33, "magnetic_order": "antiferromagnetic"}, "notes_on_the_results": {"notes": ["Where the gap without exact exchange is narrow or closed, as it is here, HSE06's electronic permittivity can be far off.", "The structure's stability wasn't tested in HSE06. In r²SCAN a vibration at Γ is imaginary, at 58i cm⁻¹.", "The remaining notes are on the crystal's structure and ground state.", "The crystal's relaxation began in space group Cmcm with 22 atoms in the primitive cell, and didn't keep that symmetry.", "The pattern of the opposed spins is in doubt, since the order that was lowest in rougher runs seems to lack a change of structure by which the ground state gained.", "Against the structure on which the magnetic orders were first compared, the lowest one's relaxation strains the crystal by up to 1.9% and shifts atoms by up to 0.16 Å.", "The ground state's band edges weren't searched for again with spin–orbit coupling, so its gap with that may be too wide.", "Without a U, the gap in r²SCAN of a compound with moments on an open d shell can be several times too narrow.", "By the formula's charges, its Ir has four 5d electrons, and in an octahedron spin–orbit coupling usually leaves such an ion with no moment (J = 0). So the real crystal may well have no moments on Ir, and no order of them. In our tests K₂OsBr₆ and Ba₂YIrO₆ kept their moments even with the coupling, though both are really non-magnetic (Warzanowski et al., doi:10.1103/PhysRevB.108.125120, 2023; and Hammerath et al., arXiv:1707.06027, 2017)."]}, "run_times": {"this_property": ["HSE06 single point (44 atoms, 16 k-points, spin-polarised): 3.5 min on 16 vCPUs (AMD EPYC).", "HSE06 DFPT permittivity and Born charges with their ground state (44 atoms, 16 k-points, spin-polarised): 2.8 h on 32 vCPUs (AMD EPYC).", "Together these used 90 vCPU-hours."]}}